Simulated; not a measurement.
{"formula": "Sr2CuF6", "space_group": "Pba2", "property": "band gap", "method": {"name": "HSE06, without phonons or spin–orbit coupling", "program": "dft", "known_error": "In our tests on 44 magnetic insulators of 3d metals, HSE06 missed the measured gap, mostly an edge of absorption, by 0.7 eV on average, and was usually too wide."}, "notes": ["Excitations within a partly filled d shell can absorb light far below this gap.", "The remaining notes are on the crystal's structure and ground state.", "r²SCAN can choose the wrong magnetic order, or give one to a crystal that really has none."], "caution": "The crystal's structure or ground state is in some doubt; see the notes after the results.", "values": {"band_gap_eV": 4.55, "gap_type": "direct", "valence_top_at": "Γ", "conduction_bottom_at": "Γ", "least_direct_gap_eV": 4.55, "sizes_of_the_largest_moments_within_atomic_spheres_μB": {"Cu": 0.83}}, "structure": {"cell": {"a": 5.654, "b": 5.812, "c": 16.415}, "sites": [["Sr", "2a", 0, 0, 0], ["Sr", "2a", 0, 0, 0.3224], ["Sr", "2b", 0, 0.5, 0.4985], ["Sr", "2b", 0, 0.5, 0.8239], ["Cu", "2a", 0, 0, 0.6612], ["Cu", "2b", 0, 0.5, 0.1612], ["F", "4c", 0.1506, 0.187, 0.5812], ["F", "4c", 0.1512, 0.8135, 0.7413], ["F", "4c", 0.1651, 0.3324, 0.2416], ["F", "4c", 0.1656, 0.3327, 0.0808], ["F", "4c", 0.2426, 0.7485, 0.4105], ["F", "4c", 0.2489, 0.2444, 0.9119]], "relaxed_in": "r²SCAN", "starting_structure": "a calculated one from the Alexandria database"}, "ground_state": {"method": "r²SCAN", "program": "dft", "energy_above_hull_meV_per_atom": 40, "band_gap_eV": 1.27, "magnetic_order": "ferromagnetic", "kind_of_order_is_decided_in_this_method": false}, "notes_on_the_results": {"notes": ["Both edges belong to the minority spin.", "The remaining notes are on the crystal's structure and ground state.", "The crystal's relaxation began in space group P-4b2 with 36 atoms in the primitive cell, and didn't keep that symmetry.", "Another structure of this formula, a measured one (COD 1534087) in space group Cmce, lies 38 meV per atom below the crystal.", "The magnetic order is undecided, since the lowest states are too close to rank with confidence."]}, "run_times": {"this_property": ["HSE06 single point with band energies (36 atoms, 18 k-points, bands at 6 k-points, spin-polarised): 1.7 min on 32 vCPUs (Intel Xeon)."]}}